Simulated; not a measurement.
{"series": "Ions by the loss of NMe2 from TaClₙ(NMe2), in the gas", "what_changes": "the number of Cl ligands, n", "about": "These values are gathered from the members' own records, and the series may have further members that aren't given here. A pair of members is compared in the methods that have both. The methods disagree on it if two put it in opposite orders, each by more than any stated margin, and it's otherwise too close to tell if one is within that margin. Signs are counted likewise. A percentage is null where the mean size is within the margin. Agreement between methods doesn't show that they're right.", "quantities": [{"quantity": "the threshold at 0 K of dissociative attachment, with the electron on what is lost, in eV", "methods_and_checks": ["A threshold is the least energy that an electron has to bring for the parts at rest, with no barrier or resonance calculated, and a negative one means that the step gives out energy. Single points in PySCF, in a triple-zeta basis with diffuse functions (quadruple zeta for CCSD(T)), on ωB97X-D3(BJ) structures, with a shared spin–orbit shift and, unless the value is vertical, zero-point energy. A member may never have been made. Each ion has the lowest form that any start reached. Other isomers weren't searched for, and may lie lower. Thresholds of attachment aren't checked against measurements."], "members": [{"member": "e⁻ + Ta(NMe2) → Ta + NMe2⁻", "note": "In the reference determinant of B2GP-PLYP-D3(BJ), Ta(NMe2) is a mixture of spins (⟨S²⟩ is 2.19, against 2.00 for a pure triplet), which makes B2GP-PLYP-D3(BJ) less sure. One determinant may give only part of the spin–orbit lowering of the free Ta, so thresholds that produce it may be too high.", "ωB97M-V": 2.94, "PBE0-D3(BJ)": 3.17, "r²SCAN-D4": 3.3, "B2GP-PLYP-D3(BJ)": 3.15, "CCSD(T)": 3.05}, {"member": "e⁻ + TaCl(NMe2) → TaCl + NMe2⁻", "note": "The methods disagree on the spin of TaCl(NMe2): the quartet is lower in PBE0-D3(BJ) and r²SCAN-D4, by up to 0.08 eV. The relaxed TaCl(NMe2) is taken as the doublet in every method. The methods disagree on the spin of TaCl: the quintet is lower in PBE0-D3(BJ) and r²SCAN-D4, by up to 0.22 eV. The relaxed TaCl is taken as the triplet in every method. Its own record has more doubts.", "ωB97M-V": 3.72, "PBE0-D3(BJ)": 3.9, "r²SCAN-D4": 4.04, "B2GP-PLYP-D3(BJ)": 3.94, "CCSD(T)": 3.78}, {"member": "e⁻ + TaCl2(NMe2) → TaCl2 + NMe2⁻", "note": "The methods disagree on the spin of TaCl2(NMe2): the triplet is lower in PBE0-D3(BJ), by up to 0.02 eV. The relaxed TaCl2(NMe2) is taken as the singlet in every method. The methods disagree on the spin of TaCl2: the doublet is lower in ωB97M-V, by up to 0.03 eV. The relaxed TaCl2 is taken as the quartet in every method. Its own record has more doubts.", "ωB97M-V": 3.64, "PBE0-D3(BJ)": 3.48, "r²SCAN-D4": 3.51, "B2GP-PLYP-D3(BJ)": 3.71, "CCSD(T)": 3.58}, {"member": "e⁻ + TaCl3(NMe2) → TaCl3 + NMe2⁻", "note": "The methods disagree on the spin of TaCl3: the triplet is lower in PBE0-D3(BJ), by up to 0.03 eV. The relaxed TaCl3 is taken as the singlet in every method. In ωB97M-V, TaCl3 is a mixture of spins (⟨S²⟩ is 0.43, against 0.00 for a pure singlet), and no energy is corrected for that.", "ωB97M-V": 3.23, "PBE0-D3(BJ)": 3.39, "r²SCAN-D4": 3.28, "B2GP-PLYP-D3(BJ)": 3.49, "CCSD(T)": 3.31}, {"member": "e⁻ + TaCl4(NMe2) → TaCl4 + NMe2⁻", "ωB97M-V": 2.68, "PBE0-D3(BJ)": 2.76, "r²SCAN-D4": 2.74, "B2GP-PLYP-D3(BJ)": 3.0}], "agreement": {"margin": 0.05, "all methods": {"on_each_member's_sign": {"agree": 5, "disagree": 0}, "on_each_pair's_order": {"agree": 9, "disagree": 0, "too_close_to_tell": 1}}, "PBE0-D3(BJ) against ωB97M-V": {"on_each_member's_sign": {"agree": 5, "disagree": 0}, "on_each_pair's_order": {"agree": 10, "disagree": 0}, "mean_difference": 0.098, "mean_absolute_difference_as_percent_of_the_mean_size": 5.0, "mean_absolute_difference_in_changes_between_members_as_percent_of_their_mean_size": 31.7}, "r²SCAN-D4 against ωB97M-V": {"on_each_member's_sign": {"agree": 5, "disagree": 0}, "on_each_pair's_order": {"agree": 9, "disagree": 0, "too_close_to_tell": 1}, "mean_difference": 0.132, "mean_absolute_difference_as_percent_of_the_mean_size": 5.7, "mean_absolute_difference_in_changes_between_members_as_percent_of_their_mean_size": 45.0}, "B2GP-PLYP-D3(BJ) against ωB97M-V": {"on_each_member's_sign": {"agree": 5, "disagree": 0}, "on_each_pair's_order": {"agree": 10, "disagree": 0}, "mean_difference": 0.216, "mean_absolute_difference_as_percent_of_the_mean_size": 6.7, "mean_absolute_difference_in_changes_between_members_as_percent_of_their_mean_size": 19.8}, "CCSD(T) against ωB97M-V": {"on_each_member's_sign": {"agree": 4, "disagree": 0}, "on_each_pair's_order": {"agree": 6, "disagree": 0}, "mean_difference": 0.0475, "mean_absolute_difference_as_percent_of_the_mean_size": 2.3, "mean_absolute_difference_in_changes_between_members_as_percent_of_their_mean_size": 19.3}}}, {"quantity": "the threshold at 0 K of dissociative ionisation, in eV", "methods_and_checks": ["A threshold is the least energy that an electron has to bring for the parts at rest, with no barrier or resonance calculated, and a negative one means that the step gives out energy. Single points in PySCF, in a triple-zeta basis with diffuse functions (quadruple zeta for CCSD(T)), on ωB97X-D3(BJ) structures, with a shared spin–orbit shift and, unless the value is vertical, zero-point energy. A member may never have been made. Each ion has the lowest form that any start reached. Other isomers weren't searched for, and may lie lower. The check that follows covers only the members that are marked as within it. On 16 measured thresholds of dissociative ionisation (of halomethanes, three hydrides and three carbonyls), ωB97M-V is off by a mean of 0.25 eV (2.1%), which passes the limit of 3% that was set beforehand, as do its trends."], "members": [{"member": "e⁻ + Ta(NMe2) → Ta⁺ + NMe2 + 2 e⁻", "note": "In the reference determinant of B2GP-PLYP-D3(BJ), Ta(NMe2) is a mixture of spins (⟨S²⟩ is 2.19, against 2.00 for a pure triplet), which makes B2GP-PLYP-D3(BJ) less sure. One determinant may give only part of the spin–orbit lowering of the free Ta⁺, so thresholds that produce it may be too high.", "ωB97M-V": 11.12, "PBE0-D3(BJ)": 10.97, "r²SCAN-D4": 10.95, "B2GP-PLYP-D3(BJ)": 11.23, "CCSD(T)": 11.2}, {"member": "e⁻ + TaCl(NMe2) → TaCl⁺ + NMe2 + 2 e⁻", "note": "The methods disagree on the spin of TaCl(NMe2): the quartet is lower in PBE0-D3(BJ) and r²SCAN-D4, by up to 0.08 eV. The relaxed TaCl(NMe2) is taken as the doublet in every method. In ωB97M-V, TaCl(NMe2) is a mixture of spins (⟨S²⟩ is 0.94, against 0.75 for a pure doublet), and no energy is corrected for that.", "ωB97M-V": 11.79, "PBE0-D3(BJ)": 11.57, "r²SCAN-D4": 11.61, "B2GP-PLYP-D3(BJ)": 11.82, "CCSD(T)": 11.84}, {"member": "e⁻ + TaCl2(NMe2) → TaCl2⁺ + NMe2 + 2 e⁻", "note": "The methods disagree on the spin of TaCl2(NMe2): the triplet is lower in PBE0-D3(BJ), by up to 0.02 eV. The relaxed TaCl2(NMe2) is taken as the singlet in every method. In ωB97M-V, TaCl2(NMe2) is a mixture of spins (⟨S²⟩ is 0.37, against 0.00 for a pure singlet), and no energy is corrected for that.", "ωB97M-V": 11.82, "PBE0-D3(BJ)": 11.64, "r²SCAN-D4": 11.61, "B2GP-PLYP-D3(BJ)": 11.88, "CCSD(T)": 11.92}, {"member": "e⁻ + TaCl3(NMe2) → TaCl3⁺ + NMe2 + 2 e⁻", "ωB97M-V": 11.39, "PBE0-D3(BJ)": 11.31, "r²SCAN-D4": 11.16, "B2GP-PLYP-D3(BJ)": 11.45, "CCSD(T)": 11.41}, {"member": "e⁻ + TaCl4(NMe2) → TaCl4⁺ + NMe2 + 2 e⁻", "ωB97M-V": 10.4, "PBE0-D3(BJ)": 10.29, "r²SCAN-D4": 10.16, "B2GP-PLYP-D3(BJ)": 10.49}], "agreement": {"margin": 0.05, "all methods": {"on_each_member's_sign": {"agree": 5, "disagree": 0}, "on_each_pair's_order": {"agree": 9, "disagree": 0, "too_close_to_tell": 1}}, "PBE0-D3(BJ) against ωB97M-V": {"on_each_member's_sign": {"agree": 5, "disagree": 0}, "on_each_pair's_order": {"agree": 9, "disagree": 0, "too_close_to_tell": 1}, "mean_difference": -0.148, "mean_absolute_difference_as_percent_of_the_mean_size": 1.3, "mean_absolute_difference_in_changes_between_members_as_percent_of_their_mean_size": 10.0}, "r²SCAN-D4 against ωB97M-V": {"on_each_member's_sign": {"agree": 5, "disagree": 0}, "on_each_pair's_order": {"agree": 9, "disagree": 0, "too_close_to_tell": 1}, "mean_difference": -0.206, "mean_absolute_difference_as_percent_of_the_mean_size": 1.8, "mean_absolute_difference_in_changes_between_members_as_percent_of_their_mean_size": 5.4}, "B2GP-PLYP-D3(BJ) against ωB97M-V": {"on_each_member's_sign": {"agree": 5, "disagree": 0}, "on_each_pair's_order": {"agree": 9, "disagree": 0, "too_close_to_tell": 1}, "mean_difference": 0.07, "mean_absolute_difference_as_percent_of_the_mean_size": 0.6, "mean_absolute_difference_in_changes_between_members_as_percent_of_their_mean_size": 5.4}, "CCSD(T) against ωB97M-V": {"on_each_member's_sign": {"agree": 4, "disagree": 0}, "on_each_pair's_order": {"agree": 5, "disagree": 0, "too_close_to_tell": 1}, "mean_difference": 0.0625, "mean_absolute_difference_as_percent_of_the_mean_size": 0.5, "mean_absolute_difference_in_changes_between_members_as_percent_of_their_mean_size": 10.8}}}, {"quantity": "the threshold at 0 K of dissociative attachment, with the electron on what remains, in eV", "methods_and_checks": ["A threshold is the least energy that an electron has to bring for the parts at rest, with no barrier or resonance calculated, and a negative one means that the step gives out energy. Single points in PySCF, in a triple-zeta basis with diffuse functions (quadruple zeta for CCSD(T)), on ωB97X-D3(BJ) structures, with a shared spin–orbit shift and, unless the value is vertical, zero-point energy. A member may never have been made. Each ion has the lowest form that any start reached. Other isomers weren't searched for, and may lie lower. Thresholds of attachment aren't checked against measurements."], "members": [{"member": "e⁻ + Ta(NMe2) → Ta⁻ + NMe2", "note": "In the reference determinant of B2GP-PLYP-D3(BJ), Ta(NMe2) is a mixture of spins (⟨S²⟩ is 2.19, against 2.00 for a pure triplet), which makes B2GP-PLYP-D3(BJ) less sure. One determinant may give only part of the spin–orbit lowering of the free Ta⁻, so thresholds that produce it may be too high.", "ωB97M-V": 3.63, "PBE0-D3(BJ)": 3.43, "r²SCAN-D4": 3.48, "B2GP-PLYP-D3(BJ)": 3.82, "CCSD(T)": 3.58}, {"member": "e⁻ + TaCl(NMe2) → TaCl⁻ + NMe2", "note": "The methods disagree on the spin of TaCl(NMe2): the quartet is lower in PBE0-D3(BJ) and r²SCAN-D4, by up to 0.08 eV. The relaxed TaCl(NMe2) is taken as the doublet in every method. In ωB97M-V, TaCl(NMe2) is a mixture of spins (⟨S²⟩ is 0.94, against 0.75 for a pure doublet), and no energy is corrected for that.", "ωB97M-V": 3.06, "PBE0-D3(BJ)": 3.08, "r²SCAN-D4": 3.18, "B2GP-PLYP-D3(BJ)": 3.24, "CCSD(T)": 3.14}, {"member": "e⁻ + TaCl2(NMe2) → TaCl2⁻ + NMe2", "note": "The methods disagree on the spin of TaCl2(NMe2): the triplet is lower in PBE0-D3(BJ), by up to 0.02 eV. The relaxed TaCl2(NMe2) is taken as the singlet in every method. The methods disagree on the spin of TaCl2⁻: the singlet is lower in r²SCAN-D4, by up to 0.10 eV. The relaxed TaCl2⁻ is taken as the triplet in every method. Its own record has more doubts.", "ωB97M-V": 2.4, "PBE0-D3(BJ)": 2.54, "r²SCAN-D4": 2.71, "B2GP-PLYP-D3(BJ)": 2.61, "CCSD(T)": 2.48}, {"member": "e⁻ + TaCl3(NMe2) → TaCl3⁻ + NMe2", "note": "The doublet of TaCl3⁻ lies too close to its quartet to be sure of its spin.", "ωB97M-V": 2.43, "PBE0-D3(BJ)": 2.38, "r²SCAN-D4": 2.39, "B2GP-PLYP-D3(BJ)": 2.71, "CCSD(T)": 2.52}, {"member": "e⁻ + TaCl4(NMe2) → TaCl4⁻ + NMe2", "note": "The singlet of TaCl4⁻ lies too close to its triplet to be sure of its spin.", "ωB97M-V": 1.22, "PBE0-D3(BJ)": 1.37, "r²SCAN-D4": 1.44, "B2GP-PLYP-D3(BJ)": 1.72}], "agreement": {"margin": 0.05, "all methods": {"on_each_member's_sign": {"agree": 5, "disagree": 0}, "on_each_pair's_order": {"agree": 9, "disagree": 1}}, "PBE0-D3(BJ) against ωB97M-V": {"on_each_member's_sign": {"agree": 5, "disagree": 0}, "on_each_pair's_order": {"agree": 9, "disagree": 0, "too_close_to_tell": 1}, "mean_difference": 0.012, "mean_absolute_difference_as_percent_of_the_mean_size": 4.4, "mean_absolute_difference_in_changes_between_members_as_percent_of_their_mean_size": 16.2}, "r²SCAN-D4 against ωB97M-V": {"on_each_member's_sign": {"agree": 5, "disagree": 0}, "on_each_pair's_order": {"agree": 9, "disagree": 0, "too_close_to_tell": 1}, "mean_difference": 0.092, "mean_absolute_difference_as_percent_of_the_mean_size": 6.6, "mean_absolute_difference_in_changes_between_members_as_percent_of_their_mean_size": 21.5}, "B2GP-PLYP-D3(BJ) against ωB97M-V": {"on_each_member's_sign": {"agree": 5, "disagree": 0}, "on_each_pair's_order": {"agree": 9, "disagree": 0, "too_close_to_tell": 1}, "mean_difference": 0.272, "mean_absolute_difference_as_percent_of_the_mean_size": 10.7, "mean_absolute_difference_in_changes_between_members_as_percent_of_their_mean_size": 13.3}, "CCSD(T) against ωB97M-V": {"on_each_member's_sign": {"agree": 4, "disagree": 0}, "on_each_pair's_order": {"agree": 5, "disagree": 0, "too_close_to_tell": 1}, "mean_difference": 0.05, "mean_absolute_difference_as_percent_of_the_mean_size": 2.6, "mean_absolute_difference_in_changes_between_members_as_percent_of_their_mean_size": 9.7}}}]}